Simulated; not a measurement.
{"material": "Os(0001) on VB(111) (CrB structure)", "family": "metal films on borides", "design": {"metal": "Os(0001)", "substrate": "VB(111)"}, "interface": "Os(0001) on VB(111) (CrB structure)", "metal_structure": "hcp", "model": "A clean film on a clean face, at 0 K. It is strained to a common cell with at least six of its atoms to a layer, and never to a smaller one or a multiple of that, even where the two lattices match, so it usually meets the face at many different sites. The work of adhesion is the work to part them, or twice the metal's surface energy if that is less. The contact angle follows from it by the Young–Dupré equation.", "method": "r²SCAN+rVV10 with PAW at 450 eV, in the DFT code. The learned potential PET-MAD searched for the face's reconstruction and the film's placing, and DFT relaxed the lowest that it found, with the ceramic's lower half held and the film's outer layers rigid. There is no dipole correction. Each material's crystal and surface energy, and an insulator's band edges, were calculated once beforehand, and aren't among this design's timed runs.", "check_against_measurements": {"summary": "The work of adhesion was compared with published wetting, mostly read at second hand (Samsonov 1973, Passerone 2006 and 2007, and others). Nearly all is of liquid drops, whose works were divided by 0.78, the median ratio of the liquids' measured tensions to the calculated surface energies. On 18 pairs, changes were 1.21 J/m² off, against 1.36 for predicting none. All 18 were calculated to wet fully, though 13 were measured at over 90°, perhaps on oxidised faces. Each value is then twice the metal's surface energy, whatever the substrate. With one disputed pair, Cu on TiB₂, the method is no better than predicting no change. The height is unchecked. Those pairs are all on TiB₂, ZrB₂ and HfB₂, so the other borides are unchecked, as are films of Sb, Bi and compounds.", "properties": {"work of adhesion": {"bar": "missed, with an error in a change of 1.21 J/m² where at most 0.45 was allowed, and 55% of signs right where 80% were needed", "least_change_taken_as_resolved": "1.3 J/m²"}}}, "work_of_adhesion_J_per_m2": 5.6, "work_to_part_J_per_m2": 5.6, "work_to_part_before_sides_relax_J_per_m2": 6.47, "work_to_part_by_PET_MAD_J_per_m2": 4.8, "contact_angle_degrees": 58, "metal_surface_energy_J_per_m2": 3.64, "ceramic_surface_energy_mean_of_both_faces_J_per_m2": 3.82, "first_layer_above_highest_ceramic_atom_angstrom": 1.67, "first_layer_to_nearest_ceramic_atom": {"Os–B": {"least_angstrom": 2.05, "mean_angstrom": 2.29}, "Os–V": {"least_angstrom": 2.39, "mean_angstrom": 2.57}}, "in_the_top_angstrom_of_a_cell_of_the_bare_face": "2 B and 2 V", "area_angstrom2": 52.4, "film_principal_strains": [0.0676, -0.0489], "angle_as_laid_between_film_shortest_in_plane_bond_and_face_shortest_repeat_degrees": 10.5, "k_mesh": [5, 3, 1], "crystals": ["VB is indexed in Cmcm, with a = 3.025 Å, b = 7.993 Å, c = 2.954 Å, as DFT relaxed it. It started from the Crystallography Open Database's entry 2107291, which PET-MAD relaxed first."], "structure_relaxed_by_PET_MAD": {"cell_angstrom": [[-3.203, 4.091, 0.0], [-6.415, -8.181, 0.0], [0.0, 0.0, 28.198]], "elements": ["B", "B", "B", "V", "V", "V", "V", "V", "V", "B", "B", "B", "B", "B", "B", "V", "V", "V", "V", "V", "V", "B", "B", "B", "B", "B", "B", "V", "V", "V", "V", "V", "V", "B", "B", "B", "B", "B", "B", "V", "V", "V", "V", "V", "V", "B", "B", "B", "B", "B", "B", "V", "V", "V", "V", "V", "V", "B", "B", "B", "Os", "Os", "Os", "Os", "Os", "Os", "Os", "Os", "Os", "Os", "Os", "Os", "Os", "Os", "Os", "Os", "Os", "Os", "Os", "Os", "Os", "Os", "Os", "Os", "Os", "Os", "Os", "Os", "Os", "Os", "Os", "Os"], "positions_angstrom": [[-5.313, -4.562, 5.5], [-3.172, 3.619, 5.5], [-4.243, -0.472, 5.5], [-5.368, -2.404, 5.672], [-6.438, -6.495, 5.672], [-4.297, 1.686, 5.672], [-7.436, -4.029, 6.098], [-2.092, 0.062, 6.098], [-3.163, -4.029, 6.098], [-7.548, -1.814, 6.079], [-2.204, 2.276, 6.079], [-3.275, -1.814, 6.079], [-8.468, -2.63, 7.49], [-3.124, 1.46, 7.49], [-4.195, -2.63, 7.49], [-5.376, -4.514, 7.68], [-3.235, 3.667, 7.68], [-4.306, -0.424, 7.68], [-6.374, -2.068, 8.067], [-7.444, -6.159, 8.067], [-2.1, -2.068, 8.067], [-7.543, -3.944, 8.267], [-2.199, 0.146, 8.267], [-3.27, -3.944, 8.267], [-4.208, -4.767, 9.541], [-8.481, -4.767, 9.541], [-3.137, -0.676, 9.541], [-5.378, -6.646, 9.714], [-3.236, 1.535, 9.714], [-4.307, -2.555, 9.714], [-5.305, -0.117, 10.131], [-6.372, -4.195, 10.15], [-1.026, -0.103, 10.122], [-6.472, -1.993, 10.317], [-7.532, -6.076, 10.306], [-2.205, -1.995, 10.282], [-7.415, -2.807, 11.62], [-2.065, 1.286, 11.573], [-3.14, -2.814, 11.583], [-4.296, -4.692, 11.788], [-8.566, -4.692, 11.781], [-3.229, -0.608, 11.748], [-5.309, -2.238, 12.227], [-6.381, -6.324, 12.235], [-4.236, 1.844, 12.119], [-5.391, -0.042, 12.342], [-6.482, -4.116, 12.386], [-1.142, -0.025, 12.318], [-6.298, -0.846, 13.678], [-7.399, -4.969, 13.715], [-2.058, -0.851, 13.618], [-7.542, -2.749, 13.896], [-2.162, 1.338, 13.794], [-3.184, -2.739, 13.817], [-5.249, -4.317, 14.176], [-3.19, 3.714, 14.126], [-4.182, -0.288, 14.154], [-5.378, -2.153, 14.497], [-6.415, -6.271, 14.496], [-4.297, 1.881, 14.162], [-4.318, 1.721, 16.218], [-5.529, 4.044, 16.019], [-7.148, 1.784, 16.21], [-8.406, -1.274, 16.347], [-9.384, -3.575, 16.339], [-9.14, 3.584, 15.928], [-9.752, 0.985, 16.255], [-11.056, -1.514, 15.994], [-4.32, 3.495, 18.367], [-5.889, 5.556, 18.285], [-7.122, 3.123, 18.4], [-8.338, 0.464, 18.402], [-9.635, -2.1, 18.463], [-5.647, 0.938, 18.326], [-6.727, -1.567, 18.388], [-11.123, -0.03, 18.394], [-4.237, 1.981, 20.543], [-5.839, 4.026, 20.543], [-7.042, 1.469, 20.543], [-8.245, -1.087, 20.543], [-9.449, -3.644, 20.543], [-8.643, 3.514, 20.543], [-9.847, 0.958, 20.543], [-11.05, -1.599, 20.543], [-4.37, 3.515, 22.698], [-5.971, 5.56, 22.698], [-7.175, 3.003, 22.698], [-8.378, 0.447, 22.698], [-9.581, -2.11, 22.698], [-5.573, 0.958, 22.698], [-6.777, -1.599, 22.698], [-11.183, -0.065, 22.698]]}, "structure_relaxed_by_DFT": {"cell_angstrom": [[-3.203, 4.091, 0.0], [-6.415, -8.181, 0.0], [0.0, 0.0, 28.198]], "elements": ["B", "B", "B", "V", "V", "V", "V", "V", "V", "B", "B", "B", "B", "B", "B", "V", "V", "V", "V", "V", "V", "B", "B", "B", "B", "B", "B", "V", "V", "V", "V", "V", "V", "B", "B", "B", "B", "B", "B", "V", "V", "V", "V", "V", "V", "B", "B", "B", "B", "B", "B", "V", "V", "V", "V", "V", "V", "B", "B", "B", "Os", "Os", "Os", "Os", "Os", "Os", "Os", "Os", "Os", "Os", "Os", "Os", "Os", "Os", "Os", "Os", "Os", "Os", "Os", "Os", "Os", "Os", "Os", "Os", "Os", "Os", "Os", "Os", "Os", "Os", "Os", "Os"], "positions_angstrom": [[-5.313, -4.562, 5.5], [-3.172, 3.619, 5.5], [-4.243, -0.472, 5.5], [-5.368, -2.404, 5.672], [-6.438, -6.495, 5.672], [-4.297, 1.686, 5.672], [-7.436, -4.029, 6.098], [-2.092, 0.062, 6.098], [-3.163, -4.029, 6.098], [-7.548, -1.814, 6.079], [-2.204, 2.276, 6.079], [-3.275, -1.814, 6.079], [-8.468, -2.63, 7.49], [-3.124, 1.46, 7.49], [-4.195, -2.63, 7.49], [-5.376, -4.514, 7.68], [-3.235, 3.667, 7.68], [-4.306, -0.424, 7.68], [-6.374, -2.068, 8.067], [-7.444, -6.159, 8.067], [-2.1, -2.068, 8.067], [-7.543, -3.944, 8.267], [-2.199, 0.146, 8.267], [-3.27, -3.944, 8.267], [-4.208, -4.767, 9.541], [-8.481, -4.767, 9.541], [-3.137, -0.676, 9.541], [-5.378, -6.646, 9.714], [-3.236, 1.535, 9.714], [-4.307, -2.555, 9.714], [-5.302, -0.114, 10.13], [-6.368, -4.192, 10.145], [-1.024, -0.099, 10.114], [-6.473, -1.988, 10.32], [-7.534, -6.074, 10.304], [-2.209, -1.991, 10.279], [-7.414, -2.804, 11.617], [-2.064, 1.288, 11.568], [-3.137, -2.812, 11.576], [-4.298, -4.691, 11.788], [-8.572, -4.691, 11.771], [-3.231, -0.608, 11.75], [-5.298, -2.236, 12.222], [-6.385, -6.32, 12.218], [-4.232, 1.847, 12.101], [-5.385, -0.039, 12.332], [-6.487, -4.113, 12.369], [-1.143, -0.023, 12.302], [-6.288, -0.841, 13.678], [-7.403, -4.966, 13.698], [-2.057, -0.837, 13.625], [-7.522, -2.751, 13.891], [-2.16, 1.354, 13.778], [-3.17, -2.754, 13.808], [-5.243, -4.32, 14.151], [-3.186, 3.725, 14.102], [-4.165, -0.281, 14.154], [-5.359, -2.149, 14.496], [-6.402, -6.27, 14.496], [-4.278, 1.886, 14.15], [-4.31, 1.76, 16.199], [-5.558, 4.068, 16.044], [-7.114, 1.749, 16.181], [-8.384, -1.255, 16.312], [-9.376, -3.565, 16.309], [-9.094, 3.578, 15.976], [-9.763, 0.995, 16.25], [-11.063, -1.519, 16.045], [-4.325, 3.504, 18.33], [-5.904, 5.556, 18.267], [-7.118, 3.129, 18.352], [-8.345, 0.472, 18.369], [-9.622, -2.089, 18.42], [-5.648, 0.947, 18.294], [-6.729, -1.562, 18.352], [-11.128, -0.019, 18.356], [-4.232, 1.987, 20.468], [-5.833, 4.032, 20.468], [-7.037, 1.476, 20.468], [-8.24, -1.081, 20.468], [-9.443, -3.637, 20.468], [-8.638, 3.521, 20.468], [-9.841, 0.964, 20.468], [-11.045, -1.592, 20.468], [-4.365, 3.521, 22.623], [-5.966, 5.566, 22.623], [-7.169, 3.01, 22.623], [-8.373, 0.453, 22.623], [-9.576, -2.103, 22.623], [-5.568, 0.964, 22.623], [-6.771, -1.592, 22.623], [-11.177, -0.058, 22.623]]}, "run_times": ["search of a film's placings with PET-MAD (92 atoms): 67 s on 16 vCPUs (AMD EPYC).", "r²SCAN+rVV10 relaxation of a slab, 5 runs (32 to 92 atoms): 81 to 206 s each on 16 vCPUs (AMD EPYC, Intel Xeon)."]}